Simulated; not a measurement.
{"formula": "RbSmMo2O8", "space_group": "Pbcn", "property": "point defect", "of": {"defect": "Rb on Sm's site"}, "method": {"name": "r²SCAN supercell at one k-point, searched from several starting structures in PBEsol, corrected for its size, and set against HSE06's band edges", "program": "VASP 6.6.1, with our DFT code for the band edges and the permittivity, and pydefect 0.10.1 for the correction", "known_error": "This sort of defect wasn't checked systematically, but donors' levels deeper than 0.1 eV were 0.4 eV from measured ones on average, and anion vacancies' 0.6 eV, and localised holes were up to 0.8 eV too deep; formation energies were 0.5 eV off for Schottky and Frenkel pairs, nearly all in halides, and a like calculation of neutral oxygen vacancies was 0.8 eV off."}, "notes": ["Charges from 0 to −2 were calculated, in a supercell of 96 atoms whose images lie 9.6 Å apart. There, at one mean-value k-point, away from Γ, VASP relaxed ten defect structures with PBEsol, and then, with r²SCAN, the best at each charge that the defect held. A relaxation stops, often at its first step in the second functional, once it is predicted to gain under 4 meV more in the first or 8 meV in the second, and that gain is counted. One that runs out of steps may have up to 50 meV left. The size correction (after Kumagai and Oba) uses a static permittivity taken as 6.3 to 10.8 by axis. In our DFT code's perturbation theory with r²SCAN a polar vibration is too near zero in frequency to fix the permittivity, and that vibration is taken as real and very soft.", "Aligned by the mean electrostatic potential, HSE06's valence-band top lies 0.71 eV below r²SCAN's, and its conduction-band bottom 0.36 eV above r²SCAN's, whose gap is 4.03 eV with the supercell's settings. The 4f electrons of Sm are held in the core, so any band edge, level or trapping that they would bring is left out. Unless it is said below, a deep level stays put while those edges move, so its depth changes by that edge's shift.", "Only the nearest neighbours are listed, so longer bonds may be left out. In such a compound of Mo, HSE06's gap may be too wide as well as too narrow, and the levels' depths err with it. The edges' error also passes into the formation energies of charged states, and of those with a shallow or localised carrier.", "The remaining notes are on the crystal's structure and ground state.", "Sm is calculated as trivalent, with its 4f electrons held in the core, so their moment and levels are left out. Its PAW file is pslibrary's, regenerated with an added f projector that was set by agreement with VASP.", "Sm's empty 4f level may really lie below the conduction band, and narrow the gap.", "The gap in r²SCAN is usually too narrow, unless a real 4f level lies inside it."], "caution": "Some of these results are doubtful; see the notes after them.", "values": {"host_band_gap_eV": 5.11, "stable_charges": [0, -1, -2], "further_charges_may_be_stable": true, "transition_levels": [{"charges": "0/-1", "above_valence_band_eV": null, "below_conduction_band_eV": null}, {"charges": "-1/-2", "above_valence_band_eV": 2.37, "below_conduction_band_eV": 2.74, "kind": "hole localised at the defect"}], "formation_energy_with_fermi_level_at_valence_band_top_eV": {"0": null, "-1": 5.4, "-2": 7.77}, "formation_energy_with_fermi_level_in_mid_gap_eV": 2.66, "growth_for_these_energies": {"favours_the_defect": "most", "chemical_potentials_from_elements_at_0_K_eV": {"Rb": -3.06, "Sm": -8.9}, "in_equilibrium_with": ["O₂ gas at 1000 K and 1 bar", "solid Rb₂Mo₂O₇ from the Materials Project"]}, "opposite_growth": {"chemical_potentials_from_elements_at_0_K_eV": {"Rb": -2.71, "Sm": -6.01}, "in_equilibrium_with": ["solid MoO₂ from the Materials Project", "solid Sm₂MoO₆ from the Materials Project"], "adds_to_formation_energy_eV": 2.54}, "unpaired_electrons_outside_4f_shells": {"-1": 1, "-2": 0}, "capture_of_a_carrier": {"charge_before": -1, "captures": "electron", "zero_phonon_line_eV": 2.74, "relaxation_energy_eV": 1.49, "mean_phonon_energy_meV": 59, "huang_rhys_factor": 25.2, "classical_barrier_to_nonradiative_capture_eV": 0.27, "emission_peak_if_radiative_eV": 1.26, "emission_width_at_300_K_eV": 0.77}}, "structure": {"cell": {"a": 5.142, "b": 19.161, "c": 8.147}, "sites": [["Rb", "4c", 0, 0.2282, 0.25], ["Sm", "4c", 0, 0.9945, 0.25], ["Mo", "8d", 0.0208, 0.4011, 0.5134], ["O", "8d", 0.1017, 0.3174, 0.9783], ["O", "8d", 0.2253, 0.4037, 0.3393], ["O", "8d", 0.2473, 0.4641, 0.0019], ["O", "8d", 0.2369, 0.41, 0.6834]], "relaxed_in": "r²SCAN", "starting_structure": "a measured one from the Crystallography Open Database"}, "ground_state": {"method": "r²SCAN", "program": "our DFT code", "energy_above_hull_meV_per_atom": 0, "magnetic_order_without_4f_moments": "none"}, "notes_on_the_results": {"notes": ["The level (0/−1) isn't given: a further hole may well be held like the one before it, but this method can't show how deeply. At the level (−1/−2) the hole is localised on a pair of O that were 2.69 Å apart. Its energy is taken from the orbital that it empties, in the distorted cell with that orbital filled, since r²SCAN would spread it out, and moves with the valence-band top from r²SCAN to HSE06. It isn't known whether the defect can turn positive.", "At a charge of −2, it has 8 O at 2.71 to 2.84 Å, where Sm had 8 O at 2.34 to 2.55 Å. At a charge of −1 the defect has the localised hole. It is shared by two O, which close from 2.69 to 2.18 Å and hold 46% and 37% of its orbital.", "At a charge of −1 the defect can capture an electron from the conduction-band bottom, which frees 2.74 eV. The atoms then move, by 5.3 amu^½ Å in mass-weighted distance, and give 1.49 eV to phonons, so the emission peaks at 1.26 eV. Of that relaxation, 0.26 eV is the correction for the cell's size, mostly for the ions' polarisation beyond it. The motion and its forces are only those within the cell. By the forces that set off that motion, the phonons' mean energy is 59 meV, and so the Huang–Rhys factor is 25. That makes the band 0.70 eV wide at half its height in the cold, and 0.77 eV at 300 K. The two states' parabolas cross 0.27 eV up, which is the classical barrier to capture without light. Any error in HSE06's gap passes into these energies. Stiff modes rule the phonons' mean energy, so the Huang–Rhys factor is a lower bound. The electron is taken from its band's edge, though by this method it first traps itself in this crystal, by 0.74 eV, which would lower the zero-phonon line by as much. In our tests in GaN, this method's emission peaks were 0.15 to 0.9 eV too low.", "These further numbers aren't settled. A state at a charge of 0 isn't counted, since this method can't put a further, loosely held hole on the same footing as the trapped first one. If it is counted, then by r²SCAN's own states, at 0, −1 and −2, without the trapped one, (0/−1) lies 0.91 eV above the valence-band top.", "By this method a hole also traps itself in the perfect crystal, by 0.86 eV, so no more than the rest of its depth binds it to the defect.", "These numbers aren't settled, and are only for information. With the Fermi level at the valence-band top, the formation energy came out at 5.15 eV or less at a charge of 0. A bound isn't a run's energy, but that of the next charge with a weakly bound carrier added.", "O₂ is taken as no richer than at 1000 K and 1 bar, and all else is at 0 K. With the Fermi level less than 1.22 eV below the conduction-band bottom its energy is below zero, so it would form until it had pushed the Fermi level back.", "The remaining notes are on the crystal's structure and ground state.", "Learned potentials relaxed some other structures of this formula and put them higher, and DFT didn't calculate them, so one may still be lower."]}, "run_times": {"this_property": ["Our DFT code, r²SCAN single point (48 atoms, 12 k-points): 25 s on 4 vCPUs (Intel Xeon).", "Our DFT code, HSE06 single point with band energies (48 atoms, 8 k-points, bands at 1 k-point): 2.6 min on 32 vCPUs (Intel Xeon).", "Our DFT code, r²SCAN single point with band energies (48 atoms, 24 k-points, bands at 4 k-points): 14 s on 16 vCPUs (AMD EPYC).", "Our DFT code, r²SCAN DFPT Γ-point phonons, permittivity and Born charges with their ground state (48 atoms, 12 k-points): 37 min on 16 vCPUs (Intel Xeon).", "pydefect, finite-size charge corrections, 17 runs: 2 to 5 s each on 4 vCPUs, summing to 54 s.", "Its runs, timed or not, include those on the perfect crystal, and any on an element, but not those behind its hull of competing phases."]}}